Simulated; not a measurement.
{"formula": "SeO2", "space_group": "P4_2/mbc", "property": "an error bar on a formation energy", "method": {"name": "BEEF-vdW's ensemble, starting from the crystal as relaxed in r²SCAN+rVV10", "program": "VASP 6.6.1", "settings": {"compare": "elements"}, "run_in": "BEEF-vdW", "as_run": ["Energies in BEEF-vdW, by VASP. Each spread is one standard deviation over its ensemble of functionals, with the structures and densities held.", "The crystal was relaxed again in BEEF-vdW, and its volume grew by 17.3%."], "by_quantity": ["formation energy: BEEF-vdW, with its ensemble's spread"], "in_general": "The crystal, its elements and competing phases are relaxed in BEEF-vdW, which has an ensemble of variants (Wellendorff et al., 2012). All variants are GGAs with the same dispersion, so their spread misses shared errors. Of our 124 nonmagnetic compounds, 65% had a measured enthalpy within one spread. BEEF-vdW's formation enthalpies averaged 0.18 eV per atom too shallow for insulators, 0.12 for carbides, nitrides and borides, and about right for intermetallics. VASP gives the energies, their parts, forces and stresses, and ASE makes the ensemble's members from the parts. Our own scripts step the structures to their minima, take differences between phases, and work out the members' spread and shares."}, "notes": ["Energies in BEEF-vdW, by VASP. Each spread is one standard deviation over its ensemble of functionals, with the structures and densities held.", "It wasn't set against any competing phase."], "caution": "Some of these results are doubtful; see the notes after them.", "structure": {"cell": {"a": 8.283, "c": 5.065}, "sites": [["Se", "8h", 0.1352, 0.207, 0], ["O", "8g", 0.3622, 0.8622, 0.25], ["O", "8h", 0.0586, 0.8278, 0]], "relaxed_in": "r²SCAN+rVV10", "starting_structure": "a measured one from the Crystallography Open Database"}, "values": {"formation_energy_in_BEEF-vdW_in_eV_per_atom": "-0.654 (relaxed again to an a axis 6% longer than its ground state's)", "spread_of_the_formation_energy_over_BEEF-vdW's_ensemble_in_eV_per_atom": "0.117 (relaxed again to an a axis 6% longer than its ground state's)"}, "notes_on_the_results": {"notes": ["The crystal was relaxed again in BEEF-vdW, and its volume grew by 17.3%.", "Formation energy: −0.654 eV per atom, with a spread of 0.117, from trigonal Se (space group P3_121) and O₂ molecules.", "In BEEF-vdW the crystal relaxed again to an a axis 6% longer than its ground state's. So a difference from a value for the ground state's structure may be partly the structure's."], "on_the_method": {"uncertainty_of_the_calculation": {"formation energy": "0.12 eV per atom"}}}, "run_times": {"this_calculation": ["VASP, BEEF-vdW single point (24 atoms, 16 k-points, light settings): 21 s on 32 vCPUs (Intel Xeon).", "The learned potential PET-OMat, finite-difference Hessian to precondition DFT's relaxation, 3 runs (24 atoms): 8 to 11 s each on 4 vCPUs (AMD EPYC), summing to 29 s.", "VASP, BEEF-vdW relaxation, 3 runs (24 atoms): from 2.4 min (12 k-points, 3 steps) to 4.6 min (16 k-points, 8 steps) on 32 vCPUs (AMD EPYC), summing to 11 min.", "VASP, BEEF-vdW single point with its error ensemble (24 atoms, 54 k-points): 81 s on 32 vCPUs (AMD EPYC).", "VASP, BEEF-vdW single point with its error ensemble, 2 runs: 14 s (3 atoms, 288 k-points) and 4.4 min (2 atoms, 1 k-point, spin-polarised) on 16 vCPUs (AMD EPYC).", "Together these used 8.3 vCPU-hours."]}}